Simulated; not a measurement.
{"series": "Guests put into the same voids of amorphous Ti₄₇N₃₃O₂₀, in which only the guest changes", "guest": "Ge", "host": "amorphous Ti₄₇N₃₃O₂₀", "what": "One extra Ge atom, put in turn into each cell's roomiest void and the roomiest that lies 4.5 Å or more from that, and the lowest way that was found out of the place in which it comes to rest. That can be the site of a host atom, which it has pushed away. These are single hops, often uphill or with neighbours moving too, and not a path across the film.", "method": "Plane-wave PAW DFT in our DFT code, in neutral cells at the host's own lattice, with a Gaussian smearing of 0.1 eV and no vibrational terms. r²SCAN relaxed the atoms to about 0.025 eV/Å, and ran climbing-image elastic bands to 0.06, at the one k-point (¼, ¼, ¼) and without the program's default test that a top has only one unstable direction. Its energies are single points with a search for lower electronic states, on a shifted 2×2×2 mesh, with a smooth cutoff centred on 540 eV, and are extrapolated to no smearing. PBEsol and RPBE have the same structures, scaled to the host's volume in that functional, with no relaxation or search of their own, so a very low barrier can come out negative. They start from r²SCAN's state, or for a foreign guest from V to Ni afresh, with a moment on it.", "search": "The learned potential PET-MAD-S 1.6 let the guest fall, up to six times, to any lower state that it found within 2 Å or behind a barrier under 0.3 eV. It then pulled it in up to 16 directions until it rested in a well 2 Å or more away, and relaxed up to six of those paths. r²SCAN ran up to four of the lowest. From r²SCAN's start, another learned potential then made bands to up to 32 points around the guest, and r²SCAN ran up to three of the lowest. Where r²SCAN met a lower start, both searches proposed again from there, for up to six rounds in all. r²SCAN's lowest band from the last start that moves the guest 1.8 Å or more is given, with any that ends in a well preferred.", "definitions": "The solution energy is the cell's with the guest, less the host's and that of an atom of the guest's element. Where the host relaxed to a lower state once the guest was taken out, that state is the reference (host_settled_by_eV). The barrier is the path's top over its start, and the top over the element is the sum of those two. Any settling of the glass along the path counts in its top and end. An element's reference is its crystal, relaxed in each functional: diamond-type Ge. A rate is (kT/h) exp(−barrier/kT), with that prefactor assumed, for a guest that is already at the start. It ignores the hop back, and so is no rate of diffusion. Neighbours lie within 0.45 Å of the sum of the two covalent radii. Charges and volumes are Bader's, and are null where the program warned of unstable basins at or beside the guest, and for Be, whose charges proved erratic. Moments are Hirshfeld's, and in a host that is otherwise no magnet a small one on the cell alone may be an artefact. atoms_near lists those within 3.6 Å of the guest, by their x, y and z from it in Å. band is at the one k-point, and gives each image's distance of the guest from its start in Å, and its energy in eV. Of the other bands, an unfinished one was usually stopped as too high, so its top is no saddle, and one to no well ends under 0.05 eV below its top. band's_warnings are the program's own codes. estimated_change_at_a_relaxed_volume_eV comes from the pressures and the bulk modulus, and isn't included in any value.", "lab_check": "This missed its check. It rests on three loose measurements of Cu's activation energy, with a mark of 25% on average. The last probably includes the energy of solution, and our mean top over the element is 58% under it. We found no value that we could use for amorphous Ta–N, Ta–Si–N, Ti–Si–N, W–N or a carbide. In 32 scored cases in metallic glasses the same barrier was on average 53% off, and too low in all. So these single hops' barriers and rates shouldn't be taken for those of long-range diffusion. No solution energy was checked.", "known_errors": "Sites differ, so in nitrides and carbides a case's mean solution energy has a standard error of about 0.24 eV (34% of its typical size), and its mean barrier one of 0.23 eV (18%). In other hosts those are 0.16 eV (26%) and 0.18 eV (16%). A missed path leaves a barrier too high, and a missed site leaves a solution energy too high and usually its barrier too low. A settling of the glass that no run exposed counts as binding, and leaves a solution energy too low. The later rounds of the search lowered the first round's top by over 0.1 eV in 161 of 791 voids. In 5% of hops the motion across the top is chiefly the host's, so the barrier of the guest's own step may differ. In 15 cases, a search twice as hard from another seed moved 90 solution energies by a mean of 0.24 eV (31% of their mean size): 22 down and 14 up by over 0.1 eV, and at worst by 2.0. It moved 88 barriers by a mean of 0.29 eV (22% of their mean size): 22 down and 24 up by over 0.1 eV, and at worst by 2.5. It moved those 15 cases' mean barriers by a mean of 0.16 eV (12% of their mean size). Going from the one k-point to the mesh moved 1309 barriers of voids and vacancies by a mean of 0.05 eV (5% of their mean size), and a 3×3×3 mesh then moved 16 voids' barriers by a mean of 0.02 eV (1% of their mean size). VASP's r²SCAN, on the same structures, differed from 23 barriers by a mean of 0.005 eV (0.5% of their mean size). The test of a top's order left 13 voids' barriers unchanged, 12 of them in metallic glasses. Three more, in trial cells of nitrides, gave no comparison, as the repeat found a lower start. No larger cell was tried.", "the_host": {"cells": "3 periodic cells with no surface, chosen from four or five for a low energy and no strong Bragg peak, though so small a cell can be partly ordered or demixed. Learned potentials quenched them from the melt (NEP89, under 1 GPa, at about 400 K/ps; PET-MAD-S 1.6 at about 700 K/ps), with springs to keep hot anions from pairing. The learned PET-MAD-S 1.6 annealed each briefly and kept whichever of 400 or more local disturbances, swaps of unlike atoms among them, lowered it, and r²SCAN relaxed it to about zero stress. Such a glass can still settle further, and a deposited film can be more porous, less pure or crystalline.", "atoms_in_a_cell": {"N": 40, "O": 24, "Ti": 56}, "in_r²SCAN_without_spin": {"density_g_cm3": 4.66, "one_cell's_rough_bulk_modulus_GPa": 180, "states_at_the_Fermi_level_per_eV_and_atom": 0.39, "mean_Bader_charges_e": {"N": -1.72, "O": -1.32, "Ti": 1.79}}}, "over_the_voids": {"solution_energy_eV": {"count": 6, "r²SCAN's_standard_error": 0.34, "methods'_agreement_beyond_0.05_eV": {"on_each_member's_sign": {"agree": 5, "disagree": 1}, "on_each_pair's_order": {"agree": 14, "disagree": 1}}}, "barrier_eV": {"count": 6, "r²SCAN's_standard_error": 0.19, "methods'_agreement_beyond_0.05_eV": {"on_each_member's_sign": {"agree": 6, "disagree": 0}, "on_each_pair's_order": {"agree": 14, "disagree": 0, "too_close_to_tell": 1}}}, "top_over_the_element_eV": {"count": 6, "r²SCAN's_range": [2.05, 3.5], "r²SCAN's_standard_error": 0.22, "methods'_agreement_beyond_0.05_eV": {"on_each_member's_sign": {"agree": 6, "disagree": 0}, "on_each_pair's_order": {"agree": 10, "disagree": 3, "too_close_to_tell": 2}}}}, "voids": [{"cell": 1, "barrier_eV": {"PBEsol": 1.07, "RPBE": 0.72}, "end_over_start_eV": {"PBEsol": 0.51, "RPBE": 0.33}, "log10_of_the_hop's_rate_per_s": {"100 °C": {"r²SCAN": -2.4, "PBEsol": -1.6, "RPBE": 3.1, "spread": 5.5}, "400 °C": {"r²SCAN": 4.7, "PBEsol": 5.1, "RPBE": 7.7, "spread": 3.0}}, "in_r²SCAN": {"start's_distance_from_the_void_Å": 1.5, "at_the_start": {"neighbours": {"N": {"count": 1, "shortest_Å": 1.99, "mean_Å": 1.99}, "Ti": {"count": 6, "shortest_Å": 2.6, "mean_Å": 2.81}}, "charge_e": -0.29, "volume_Å³": 20.9, "moment_μB": 0.0, "cell's_moment_μB": 1.1}, "host_atoms_displaced_over_1_Å_at_the_start": {}, "rise_in_the_cell's_pressure_on_insertion_GPa": 1.3, "estimated_change_at_a_relaxed_volume_eV": {"solution_energy": -0.04, "barrier": -0.11}, "at_the_top": {"neighbours": {"N": {"count": 1, "shortest_Å": 2.11, "mean_Å": 2.11}, "O": {"count": 1, "shortest_Å": 2.28, "mean_Å": 2.28}, "Ti": {"count": 6, "shortest_Å": 2.43, "mean_Å": 2.81}}, "charge_e": -0.2, "volume_Å³": 19.4, "moment_μB": 0.0, "cell's_moment_μB": 0.4}, "moving_most_across_the_top": "the guest", "at_the_end": {"neighbours": {"N": {"count": 1, "shortest_Å": 1.9, "mean_Å": 1.9}, "Ti": {"count": 6, "shortest_Å": 2.55, "mean_Å": 2.66}}, "charge_e": -0.52, "volume_Å³": 21.2, "moment_μB": 0.0, "cell's_moment_μB": 0.5}, "jump_Å": 3.29, "neighbours_left_behind": 5, "other_atoms_that_moved_over_1_Å": ["N 1.5", "O 1.1"], "band": [[0.0, 0.0], [0.6, 0.26], [0.7, 0.48], [0.5, 0.35], [0.2, 0.06], [0.6, 0.34], [1.4, 0.81], [2.1, 1.11], [2.8, 1.09], [3.2, 0.85], [3.3, 0.53]], "other_bands'_tops_eV": ["1.18", "1.18", "1.72 (unfinished)"], "moved_with_spin": false, "rise_in_the_cell's_pressure_from_start_to_top_GPa": 1.3}}, {"cell": 1, "solution_energy_eV": {"RPBE": 0.82}, "barrier_eV": {"r²SCAN": 1.68, "PBEsol": 1.4, "RPBE": 1.53}, "top_over_the_element_eV": {"r²SCAN": 2.05, "PBEsol": 1.03, "RPBE": 2.34}, "end_over_start_eV": {"r²SCAN": 1.52, "PBEsol": 1.23, "RPBE": 1.33}, "log10_of_the_hop's_rate_per_s": {"100 °C": {"r²SCAN": -9.8, "PBEsol": -6.0, "RPBE": -7.7, "spread": 3.8}, "400 °C": {"r²SCAN": 0.6, "PBEsol": 2.7, "RPBE": 1.7, "spread": 2.1}}, "in_r²SCAN": {"start's_distance_from_the_void_Å": 4.0, "at_the_start": {"neighbours": {"N": {"count": 1, "shortest_Å": 1.97, "mean_Å": 1.97}, "Ti": {"count": 5, "shortest_Å": 2.55, "mean_Å": 2.74}}, "charge_e": -0.44, "volume_Å³": 23.0, "moment_μB": 0.0}, "host_atoms_displaced_over_1_Å_at_the_start": {"N": 2, "O": 5, "Ti": 2}, "rise_in_the_cell's_pressure_on_insertion_GPa": -0.7, "estimated_change_at_a_relaxed_volume_eV": {"solution_energy": -0.01, "barrier": 0.01}, "at_the_top": {"neighbours": {"N": {"count": 1, "shortest_Å": 2.21, "mean_Å": 2.21}, "Ti": {"count": 5, "shortest_Å": 2.4, "mean_Å": 2.77}}, "charge_e": -0.2, "volume_Å³": 22.2, "moment_μB": 0.0, "cell's_moment_μB": 0.6}, "moving_most_across_the_top": "the guest", "at_the_end": {"neighbours": {"N": {"count": 2, "shortest_Å": 1.91, "mean_Å": 1.95}, "Ti": {"count": 6, "shortest_Å": 2.53, "mean_Å": 2.85}}, "charge_e": 0.47, "volume_Å³": 19.1, "moment_μB": 0.0, "cell's_moment_μB": 0.4}, "jump_Å": 2.13, "neighbours_left_behind": 3, "other_atoms_that_moved_over_1_Å": [], "band": [[0.0, 0.0], [0.1, 0.12], [0.0, 0.05], [0.1, 0.11], [0.1, 0.27], [0.7, 1.0], [1.7, 1.67], [2.1, 1.52]], "other_bands'_tops_eV": ["1.72", "1.72", "1.78", "2.48 (unfinished)"], "moved_with_spin": false, "rise_in_the_cell's_pressure_from_start_to_top_GPa": 0.25}}, {"cell": 2, "solution_energy_eV": {"r²SCAN": 1.67, "PBEsol": 1.31, "RPBE": 1.96}, "barrier_eV": {"r²SCAN": 1.83, "PBEsol": 1.84, "RPBE": 1.65}, "top_over_the_element_eV": {"r²SCAN": 3.5, "PBEsol": 3.15, "RPBE": 3.62}, "end_over_start_eV": {"r²SCAN": 1.72, "PBEsol": 1.66, "RPBE": 1.58}, "log10_of_the_hop's_rate_per_s": {"100 °C": {"r²SCAN": -11.9, "PBEsol": -12.0, "RPBE": -9.4, "spread": 2.6}, "400 °C": {"r²SCAN": -0.6, "PBEsol": -0.6, "RPBE": 0.8, "spread": 1.4}}, "in_r²SCAN": {"start's_distance_from_the_void_Å": 0.3, "at_the_start": {"neighbours": {"N": {"count": 1, "shortest_Å": 2.28, "mean_Å": 2.28}, "Ti": {"count": 7, "shortest_Å": 2.63, "mean_Å": 2.84}}, "charge_e": -0.91, "volume_Å³": 25.4, "moment_μB": 0.0, "cell's_moment_μB": 0.4}, "host_atoms_displaced_over_1_Å_at_the_start": {"O": 2}, "rise_in_the_cell's_pressure_on_insertion_GPa": 0.77, "estimated_change_at_a_relaxed_volume_eV": {"solution_energy": -0.01, "barrier": -0.01}, "at_the_top": {"neighbours": {"Ti": {"count": 7, "shortest_Å": 2.43, "mean_Å": 2.8}}, "charge_e": -0.69, "volume_Å³": 21.8, "moment_μB": 0.2, "cell's_moment_μB": 0.9}, "moving_most_across_the_top": "the guest", "at_the_end": {"neighbours": {"O": {"count": 1, "shortest_Å": 1.99, "mean_Å": 1.99}, "Ti": {"count": 7, "shortest_Å": 2.54, "mean_Å": 2.78}}, "charge_e": -0.44, "volume_Å³": 20.7, "moment_μB": 0.0, "cell's_moment_μB": 0.9}, "jump_Å": 2.58, "neighbours_left_behind": 5, "other_atoms_that_moved_over_1_Å": [], "band": [[0.0, 0.0], [0.3, 0.13], [0.6, 0.42], [0.9, 0.86], [1.3, 1.35], [1.7, 1.6], [1.9, 1.73], [2.1, 1.76], [2.4, 1.81], [2.6, 1.7]], "other_bands'_tops_eV": ["1.81", "1.91", "2.32 (unfinished)", "3.01 (unfinished)", "3.24 (unfinished)"], "moved_with_spin": false, "rise_in_the_cell's_pressure_from_start_to_top_GPa": 0.3}}, {"cell": 2, "took_the_site_of_a_host_atom": "O", "solution_energy_eV": {"r²SCAN": 0.9, "PBEsol": 0.77, "RPBE": 1.12}, "end_over_start_eV": {"PBEsol": 1.47, "RPBE": 1.47}, "log10_of_the_hop's_rate_per_s": {"100 °C": {"r²SCAN": -12.8, "PBEsol": -13.4, "RPBE": -12.3, "spread": 1.1}, "400 °C": {"r²SCAN": -1.1, "PBEsol": -1.4, "RPBE": -0.8, "spread": 0.6}}, "in_r²SCAN": {"start's_distance_from_the_void_Å": 1.5, "at_the_start": {"neighbours": {"Ti": {"count": 6, "shortest_Å": 2.37, "mean_Å": 2.56}}, "charge_e": -1.25, "volume_Å³": 23.4, "moment_μB": 0.0}, "host_atoms_displaced_over_1_Å_at_the_start": {"O": 1}, "rise_in_the_cell's_pressure_on_insertion_GPa": 1.21, "estimated_change_at_a_relaxed_volume_eV": {"solution_energy": -0.03, "barrier": -0.07}, "at_the_top": {"neighbours": {"Ti": {"count": 5, "shortest_Å": 2.38, "mean_Å": 2.58}}, "charge_e": -1.12, "volume_Å³": 26.3, "moment_μB": 0.0, "cell's_moment_μB": 0.7}, "moving_most_across_the_top": "O, 3.0 Å from the guest", "at_the_end": {"neighbours": {"Ti": {"count": 7, "shortest_Å": 2.43, "mean_Å": 2.74}}, "charge_e": -0.93, "volume_Å³": 22.5, "moment_μB": 0.0, "cell's_moment_μB": 0.8}, "jump_Å": 2.66, "neighbours_left_behind": 4, "other_atoms_that_moved_over_1_Å": ["O 2.0"], "band": [[0.0, 0.0], [0.3, 0.16], [0.9, 0.79], [1.5, 0.93], [1.8, 0.8], [1.8, 1.01], [1.8, 1.53], [1.8, 1.83], [2.0, 1.6], [2.5, 1.45], [2.7, 1.37]], "other_bands'_tops_eV": ["4.65", "2.18 (unfinished)", "3.33 (unfinished)", "3.94 (unfinished)"], "proposed_paths_that_gave_no_band": 1, "moved_with_spin": false, "rise_in_the_cell's_pressure_from_start_to_top_GPa": 0.9}}, {"cell": 3, "barrier_eV": {"PBEsol": 0.69, "RPBE": 0.25}, "end_over_start_eV": {"PBEsol": -0.39}, "log10_of_the_hop's_rate_per_s": {"100 °C": {"r²SCAN": 3.8, "PBEsol": 3.6, "RPBE": 9.5, "spread": 5.9}, "400 °C": {"r²SCAN": 8.1, "PBEsol": 8.0, "RPBE": 11.3, "spread": 3.3}}, "in_r²SCAN": {"start's_distance_from_the_void_Å": 1.3, "at_the_start": {"neighbours": {"O": {"count": 1, "shortest_Å": 1.89, "mean_Å": 1.89}, "Ti": {"count": 5, "shortest_Å": 2.54, "mean_Å": 2.67}}, "charge_e": -0.25, "volume_Å³": 19.3, "moment_μB": 0.0, "cell's_moment_μB": 0.2}, "host_atoms_displaced_over_1_Å_at_the_start": {"O": 1}, "rise_in_the_cell's_pressure_on_insertion_GPa": 1.7, "estimated_change_at_a_relaxed_volume_eV": {"solution_energy": -0.06, "barrier": -0.22}, "at_the_top": {"neighbours": {"O": {"count": 2, "shortest_Å": 1.9, "mean_Å": 1.91}, "Ti": {"count": 4, "shortest_Å": 2.46, "mean_Å": 2.71}}, "charge_e": 0.41, "volume_Å³": 17.6, "moment_μB": 0.0, "cell's_moment_μB": 0.7}, "moving_most_across_the_top": "Ti, 2.5 Å from the guest", "at_the_end": {"neighbours": {"N": {"count": 1, "shortest_Å": 2.02, "mean_Å": 2.02}, "O": {"count": 1, "shortest_Å": 1.98, "mean_Å": 1.98}, "Ti": {"count": 6, "shortest_Å": 2.65, "mean_Å": 2.83}}, "charge_e": 0.3, "volume_Å³": 18.2, "moment_μB": 0.0, "cell's_moment_μB": 0.5}, "jump_Å": 2.12, "neighbours_left_behind": 3, "other_atoms_that_moved_over_1_Å": ["Ti 2.0", "O 1.3", "O 1.0"], "band": [[0.0, 0.0], [0.5, 0.57], [0.8, 0.35], [0.8, 0.37], [0.7, 0.54], [1.0, 0.27], [1.1, 0.34], [1.2, 0.67], [1.4, 0.12], [2.1, -0.36], [2.1, -0.29]], "band's_warnings": ["neb_end_point"], "other_bands'_tops_eV": ["0.71", "0.78", "0.78", "1.23 (unfinished)", "1.94 (unfinished)"], "moved_with_spin": false, "rise_in_the_cell's_pressure_from_start_to_top_GPa": 1.89}}, {"cell": 3, "doubts": ["Some of these results are doubtful; see the notes after them."], "solution_energy_eV": {"r²SCAN": 1.73, "PBEsol": 1.58, "RPBE": 2.05}, "barrier_eV": {"r²SCAN": 1.28, "PBEsol": 1.09, "RPBE": 0.95}, "top_over_the_element_eV": {"r²SCAN": 3.01, "PBEsol": 2.66, "RPBE": 3.0}, "end_over_start_eV": {"r²SCAN": 0.4, "PBEsol": 0.25, "RPBE": 0.06}, "log10_of_the_hop's_rate_per_s": {"100 °C": {"r²SCAN": -4.3, "PBEsol": -1.8, "RPBE": 0.1, "spread": 4.4}, "400 °C": {"r²SCAN": 3.6, "PBEsol": 5.0, "RPBE": 6.0, "spread": 2.4}}, "in_r²SCAN": {"start's_distance_from_the_void_Å": 0.4, "at_the_start": {"neighbours": {"N": {"count": 1, "shortest_Å": 1.97, "mean_Å": 1.97}, "Ti": {"count": 7, "shortest_Å": 2.49, "mean_Å": 2.75}}, "charge_e": -0.4, "volume_Å³": 18.7, "moment_μB": 0.0, "cell's_moment_μB": 0.2}, "host_atoms_displaced_over_1_Å_at_the_start": {"N": 1}, "rise_in_the_cell's_pressure_on_insertion_GPa": 1.08, "estimated_change_at_a_relaxed_volume_eV": {"solution_energy": -0.02, "barrier": -0.11}, "at_the_top": {"neighbours": {"N": {"count": 1, "shortest_Å": 1.87, "mean_Å": 1.87}, "Ti": {"count": 6, "shortest_Å": 2.48, "mean_Å": 2.73}}, "charge_e": -0.33, "volume_Å³": 20.0, "moment_μB": 0.0, "cell's_moment_μB": 0.0}, "moving_most_across_the_top": "Ti, 5.6 Å from the guest", "at_the_end": {"neighbours": {"N": {"count": 1, "shortest_Å": 1.97, "mean_Å": 1.97}, "Ti": {"count": 8, "shortest_Å": 2.53, "mean_Å": 2.79}}, "charge_e": -0.46, "volume_Å³": 18.9, "moment_μB": 0.0, "cell's_moment_μB": 0.8}, "jump_Å": 3.33, "neighbours_left_behind": 6, "other_atoms_that_moved_over_1_Å": ["O 1.3", "O 1.3", "Ti 1.3", "O 1.3", "Ti 1.1", "O 1.0"], "band": [[0.0, 0.0], [0.0, 0.2], [0.1, 0.28], [0.3, 0.85], [0.5, 1.35], [0.7, 0.73], [1.1, 0.13], [1.5, 0.37], [2.3, 1.01], [3.1, 0.59], [3.3, 0.62]], "band's_warnings": ["neb_end_point"], "other_bands'_tops_eV": ["2.17 (unfinished)", "3.31 (unfinished)", "2.55 (unfinished)"], "moved_with_spin": false, "rise_in_the_cell's_pressure_from_start_to_top_GPa": 1.37}, "notes_on_the_results": {"doubts": ["The motion across the top is chiefly that of other atoms, so the barrier of the hopping atom's own step may differ."]}}], "run_times": ["a search for paths on the learned potential PET-MAD-S 1.6 (121 atoms): 6,389 s on 16 vCPUs (AMD EPYC).", "r²SCAN relaxations and elastic bands in our DFT code, for a guest in a void, 15 runs (121 atoms): 30 to 102 s each on one H100.", "searches for saddles and their ends with a learned potential, and not DFT, 6 runs (121 atoms): 77 to 218 s each on one shared H100.", "searches for lower electronic states, and single points in r²SCAN, PBEsol and RPBE, in our DFT code, 7 runs (120 to 121 atoms): 61 to 258 s each on one H100.", "a search for paths on the learned potential PET-MAD-S 1.6, 3 runs (121 atoms): 1,063 to 2,337 s each on 4 vCPUs (AMD EPYC, Intel Xeon).", "r²SCAN relaxation of an element's crystal in our DFT code (2 atoms): 16 s on 8 vCPUs (Intel Xeon).", "PBEsol relaxation of an element's crystal in our DFT code (2 atoms): 11 s on 8 vCPUs (AMD EPYC).", "RPBE relaxation of an element's crystal in our DFT code (2 atoms): 30 s on 8 vCPUs (Intel Xeon).", "searches for lower electronic states, and single points in r²SCAN, PBEsol and RPBE, in our DFT code, 3 runs (120 atoms): 40 to 101 s each on one H200."]}